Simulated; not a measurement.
{"formula": "RbCoSeCl6", "space_group": "P1", "property": "relaxed structure and formation energy", "method": {"name": "r²SCAN+U+rVV10 (U = 2.3 eV on Co)", "program": "dft", "known_error": "On oxides and halides with a U in our tests, it missed measured formation enthalpies by 0.03 eV per atom and volumes by 2% on average. Its competing phases and elements may have used any of our builds. Put on one zero, their energies agreed within 0.13 meV per atom in nine of ten, but about one magnetic run in fifty ended in another state."}, "notes": ["A learned potential took the relaxation's first steps, and DFT finished it. No distortion of lower symmetry was looked for, except any that an order of spins or orbitals brings, so the crystal may be unstable against one.", "The hull is built from a list of measured and predicted phases of these elements, in the same method. Most of those were relaxed by a learned potential and then loosely by DFT, which in a few left the potential's cell as it was.", "The energies of the metals with a U, and of O₂, F₂ and Cl₂, each have a shift that is fitted to measured formation enthalpies.", "A label such as Cl1 counts that element's sites, in the structure's order.", "The formation energy is relative to bcc Rb, Co's fitted energy, trigonal Se and Cl₂'s fitted energy.", "Our list of phases has no other structure of this formula, so none was compared.", "Its gap is called direct or indirect in the zone of the magnetic cell, which is twice as large as the crystal's primitive cell and folds its bands.", "In our tests on five chlorides and bromides, the gap in r²SCAN with a U was up to 1.5 eV too narrow.", "r²SCAN+U+rVV10 can choose the wrong magnetic order, or give one to a crystal that really has none."], "caution": "Some of these results are doubtful; see the notes after them.", "values": {"formation_energy_eV_per_atom": -0.97, "energy_above_hull_meV_per_atom": 110, "band_gap_eV": 0.84, "gap_is_direct": false, "least_direct_gap_eV": 0.99, "density_g_per_cm3": 2.87, "volume_Å3_per_atom": 28.08, "magnetic_order": "antiferromagnetic", "kind_of_order_is_decided_in_this_method": true, "net_moment_μB_per_formula_unit": 0.0, "dimensions_of_bonding": 3, "is_polar": true, "nearest_neighbours_Å": {"Se–Cl": 2.19, "Co–Cl": 2.25, "Rb–Cl": 3.31}, "neighbours": {"Rb": "9 Cl at 3.31 to 3.91 Å [1 more Cl at 4.08 Å]", "Co": "4 Cl at 2.25 to 2.30 Å [CoCl₄ tetrahedron, angles 104 to 114°]", "Se": "4 Cl (2 at 2.19 to 2.21 and 2 at 2.68 to 2.70 Å, the nearest two 97° apart)", "Cl1 and Cl5": "1 Se at 2.19 to 2.21 Å and 1 Rb at 3.34 to 3.48 Å", "Cl2": "1 Co at 2.30 Å, 1 Se at 2.68 Å (Co–Cl–Se 90°) and 1 Rb at 3.43 Å", "Cl3 and Cl4": "1 Co at 2.25 to 2.26 Å and 2 Rb at 3.41 to 3.53 Å", "Cl6": "1 Co at 2.27 Å, 1 Se at 2.70 Å (Co–Cl–Se 128°) and 2 Rb at 3.31 and 3.91 Å"}, "shortest_distances_of_other_pairs_Å": {"Rb–Se": 4.35}, "lowest_mixture_of_other_formulas": [{"formula": "Rb2SeCl6", "space_group": "Fm-3m", "share_of_atoms": 0.5, "formation_energy_eV_per_atom": -1.333, "structure_is_from": "the Materials Project"}, {"formula": "CoCl2", "space_group": "R-3m", "share_of_atoms": 0.333, "formation_energy_eV_per_atom": -1.06, "structure_is_from": "the Materials Project"}, {"formula": "SeCl4", "space_group": "C2/c", "share_of_atoms": 0.111, "formation_energy_eV_per_atom": -0.433, "structure_is_from": "the Materials Project"}, {"formula": "Se3Cl2", "space_group": "P2_1/c", "share_of_atoms": 0.056, "formation_energy_eV_per_atom": -0.228, "structure_is_by_analogy": true}], "energy_above_that_mixture_meV_per_atom": 110}, "structure": {"cell": {"a": 5.973, "b": 6.526, "c": 7.072, "alpha": 99.84, "beta": 69.51, "gamma": 87.29}, "sites": [["Rb", "1a", 0, 0, 0], ["Co", "1a", 0.5053, 0.5932, 0.1805], ["Se", "1a", 0.9717, 0.4618, 0.532], ["Cl", "1a", 0.156, 0.3785, 0.7323], ["Cl", "1a", 0.229, 0.7874, 0.4823], ["Cl", "1a", 0.5539, 0.7366, -0.0979], ["Cl", "1a", 0.4176, 0.2605, 0.1391], ["Cl", "1a", 0.7673, 0.1876, 0.5302], ["Cl", "1a", 0.8594, 0.5999, 0.2335]], "relaxed_in": "r²SCAN+U+rVV10 (U = 2.3 eV on Co)", "before_relaxation": {"source": "a calculated one from the Alexandria database", "space_group": "P1", "cell": {"a": 6.593, "b": 7.013, "c": 7.778, "alpha": 85.88, "beta": 70.87, "gamma": 70.8}, "sites": [["Rb", "1a", 0, 0, 0], ["Co", "1a", 0.5386, 0.6866, 0.3022], ["Se", "1a", 0.9905, 0.5471, 0.639], ["Cl", "1a", 0.1391, 0.4474, 0.8662], ["Cl", "1a", 0.2338, 0.82, 0.5447], ["Cl", "1a", 0.5108, 0.8707, 0.0644], ["Cl", "1a", 0.5609, 0.3763, 0.2645], ["Cl", "1a", 0.7839, 0.3415, 0.6918], ["Cl", "1a", 0.8398, 0.7129, 0.3565]]}}, "notes_on_the_results": {"notes": ["The crystal's relaxation moved far from the starting structure.", "Through its 4 Cl, Co shares corners with 2 Se. Through its 4 Cl, Se shares corners with 2 Co. That count leaves out Rb.", "Occupations of the d shells' natural orbitals, out of 1 for each spin, with U = 2.3 eV on Co: Co, majority 1.00 × 4, 0.99 and minority 0.99, 0.98, 0.12, 0.11, 0.10.", "The electrons with a U may settle in several states, and this is the lowest that a search found in this cell."]}, "run_times": {"relaxation_and_ground_state": ["The learned potential PET-OMat, first guess at the structure, which DFT may not use (9 atoms): 13 s on 4 vCPUs (AMD EPYC).", "r²SCAN+U+rVV10 single point, 26 runs (spin-polarised): from 16 s (9 atoms, 36 k-points) to 1.7 min (9 atoms, 180 k-points) on 16 vCPUs (Intel Xeon), summing to 14 min.", "r²SCAN+U+rVV10 single point, 2 runs (9 atoms): 42 s (80 k-points, light settings) and 1.8 min (36 k-points, spin-polarised) on 4 vCPUs (Intel Xeon).", "r²SCAN+U+rVV10 search for the lowest filling of the orbitals, 2 runs (spin-polarised, light settings): 68 s (18 atoms, 8 k-points) and 2.3 min (9 atoms, 12 k-points) on 4 vCPUs (Intel Xeon).", "r²SCAN+U+rVV10 relaxation, 2 runs (9 atoms, spin-polarised): 18 s (80 k-points, 2 steps) and 1.7 min (140 k-points, 11 steps) on 16 vCPUs (Intel Xeon).", "r²SCAN+U+rVV10 single point with band energies, 2 runs (18 atoms, 90 k-points, spin-polarised): 32 s (bands at 47 k-points) and 6.1 min (bands at 155 k-points) on 16 vCPUs.", "Together these used 6.5 vCPU-hours."]}}